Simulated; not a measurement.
{"material": "amorphous SiO₂/largely crystalline HfO₂ with an oxide layer of 75% Ba and 25% Ge", "family": "dipole layers between amorphous silica and largely crystalline hafnia", "design": {"dopant": "Ba", "codopant": "Ge", "share": 25}, "added_cations_1e14_per_cm2": {"Ba": 5.44, "Ge": 1.81}, "method": "Learned potentials made this structure. NEP89 quenched the two films, and PET-MAD relaxed them, and then, with every mass set to 25 u, melted the middle of the stack at 5000 K, held it at 3200 K for 4.5 ps, cooled it to 1400 K in 9 ps and then to 100 K, and relaxed it. r²SCAN in our DFT code at 500 eV (PAW, Γ point, dipole correction) then relaxed it for up to 12 steps, towards 0.12 eV/Å. Atoms tagged 0 stayed where the potentials put them, and those tagged 2 moved as one body. The undoped stacks' and crystalline oxides' values were calculated beforehand in our DFT code, with the same PAW files. A threshold shift is the vacuum step of a blank, which is the same stack with a layer of HfO₂, less this stack's.", "check_against_measurements": {"summary": "This method missed its check against measured shifts twice. At first, against the stack with no layer, only three of La, Al, Y, Mg and Sc had the right sign, where four were asked. The blank was brought in after that, and Ti, Ta, Sr and three lanthanides were tried, the last with Y standing in for them in the melt. Differences between layers were then 0.32 V off (root mean square), where 0.25 was allowed and predicting no change gives 0.44. Against the blank, ten of the 11 shifts were too negative, and two of the three measured as positive weren't reproduced. The most negative shift was about twice the largest reported for it, and for the four new elements with negative measured shifts, differences were no better than predicting none. So the check supports a large change's direction, and not its size. Most measured doses are unknown, and two values are inferred from abstracts. The other elements, and the gap, thickness and energy, are unchecked.", "properties": {"threshold shift": {"bar": "missed, with differences between layers 0.32 V off, where 0.25 was allowed and predicting no change gives 0.44, and two of three measured positive shifts not reproduced", "least_change_taken_as_resolved": "0.75 V"}}}, "limits": "There is no silicon channel, gate metal or fixed charge, and the layer was put at the interface by hand. The potentials have no explicit long-range electrostatics. PET-MAD's energies favour large dipoles more than r²SCAN's do, so it probably exaggerates differences between layers. The slab's free faces can set its gap. The melt's height is fixed by an assumed volume for each oxide, which the added thickness mostly repeats.", "zero_of_the_shifts": "The blank only adds HfO₂ to HfO₂, which should shift nothing, yet its vacuum step lies 0.26 ± 0.05 V from that of the stack with no layer, for an unknown cause. So the zero of these shifts is unsure by about that much, and those from the blank were mostly more negative than the measured ones.", "cells": 126, "threshold_shift_V": {"mean": -1.152, "standard_error": 0.093}, "added_thickness_angstrom": {"mean": 3.012, "standard_error": 0.024}, "slab_gap_r2SCAN_plus_HSE06_opening_eV": {"mean": 4.597, "standard_error": 0.065}, "energy_per_cation_from_crystalline_oxide_eV": {"mean": -1.242, "standard_error": 0.033}, "single_cells_shifts_V": [0.4, -1.6, -0.98, -2.4, -3.82, -0.36, -1.44, -0.63, -0.43, -2.7, -1.83, -0.61, -1.34, -0.3, -2.05, -1.44, -2.46, -1.42, 0.44, -1.01, -2.95, -1.16, 1.35, 0.01, -1.17, 0.47, -2.09, -1.13, -2.57, -1.2, -1.03, -0.96, -0.93, -0.67, -1.99, -2.34, -0.3, -2.45, -1.81, -1.24, -2.66, 0.51, -1.56, -1.65, -2.56, -0.9, 0.2, -1.07, 0.33, -1.19, -1.29, -1.46, -0.72, -0.25, -1.37, -0.9, -2.03, -1.54, -0.76, -2.82, -1.95, -0.4, 1.16, -3.35, -0.55, -1.1, -2.88, -1.16, -1.31, -0.03, 0.99, -1.72, -0.26, -2.04, -1.16, -0.22, -2.2, 0.02, -0.36, -1.82, 1.27, -1.68, -1.63, -1.54, -1.44, -0.38, 1.26, -1.48, -2.09, -1.74, -1.28, -1.48, -1.41, -1.87, -1.31, -1.72, -0.18, -2.0, -1.25, -3.29, -2.06, -1.1, 0.32, 1.18, -2.42, -0.53, 0.56, -0.53, -1.71, -1.05, -2.23, -0.97, -0.9, -1.1, -1.14, -0.49, -0.32, -0.4, -1.73, -0.46, 0.56, -0.88, -2.05, -0.74, -3.08, -2.52], "report": "Means over 126 cells, each ± its standard error. Learned potentials melted, quenched and relaxed them, and r²SCAN relaxed their middles further.\nLeft out: 1 because an atom of the melt reached an outer face; 1 because the gap was under 0.2 eV.\nThreshold shift from the blank: −1.15 ± 0.09 V. Single cells scatter by 1.04 V, with quartiles of −1.81, −1.18 and −0.47 V.\nThat is a dipole of −0.42 ± 0.03 D for each added cation, counted positive where the hafnia's side is positive.\nFrom the stack with no layer, the shift would be −0.89 ± 0.10 V. The check against measurements didn't settle which zero is better.\nFormal ionic charges on the same atoms, with no electronic screening, would give −1.99 ± 0.38 V from the blank.\nIn 4 of the cells, HSE06 at fixed atoms moves the shift by −0.02 ± 0.02 V. That isn't included.\nNo measured shift was compared for Ba.\nNo measured shift was compared for Ge.\nBa: effective coordination number 5.4, with Ba–O bonds of 2.70 Å. Of its oxygens, 51% also bind Si and 51% Hf. Its depths have a standard deviation of 2.1 Å.\nGe: effective coordination number 4.0, with Ge–O bonds of 1.77 Å. Of its oxygens, 25% also bind Si and 56% Hf. Its depths have a standard deviation of 1.7 Å.\nAgainst the stack with no layer, Si–O–Si bridges change by −0.8 ± 0.2 a cell, and oxygens on just one Si by +1.7 ± 0.3. Against the blank, whose HfO₂ itself opens about two bridges, they change by +1.3 ± 0.2 and −2.3 ± 0.3.\nThickness added to the stack with no layer: +3.01 ± 0.02 Å. The melt was held 3.00 Å taller, by an assumed 41.3 Å³ for each added cation with its oxygen, so this thickness mostly repeats an input.\nGap of the whole slab: 4.60 ± 0.07 eV, against 5.09 in the blank. It is r²SCAN's mean of 3.60 eV, plus the 0.99 eV that HSE06 adds in 4 of the cells.\nIn r²SCAN the highest filled state lies 95% on O, with 33% in the two unmelted outer layers. In r²SCAN the lowest empty state lies 57% on O, 21% on Hf, 11% on Si, 7% on Ba, with 46% in the two unmelted outer layers. A state's shares are as our DFT code divides it among the atoms, and another division would give other shares.\nEnergy to take in a cation from BaO (space group 225, relaxed in r²SCAN in VASP) and GeO₂ (space group 136, relaxed in r²SCAN in VASP): −1.24 ± 0.03 eV. It includes what the fast quench leaves in the glass.\nr²SCAN's root mean square force on the melted atoms was 0.28 eV/Å before it relaxed them. The largest force left in a cell has a median of 0.10 eV/Å, and is at most 2.33.", "run_times": ["melt and quench of 2 cells with the learned potential PET-MAD, 64 runs (162 atoms): 2,371 to 5,927 s each on 4 vCPUs (AMD EPYC, Intel Xeon).", "r²SCAN relaxation in our DFT code, 126 runs (162 atoms): 121 to 983 s each on 16 vCPUs (AMD EPYC, Intel Xeon).", "HSE06 single point in our DFT code, 4 runs (162 atoms): 377 to 1,024 s each on 16 vCPUs (AMD EPYC, Intel Xeon).", "r²SCAN relaxation in our DFT code (162 atoms): 635 s on 16 vCPUs (AMD EPYC)."]}